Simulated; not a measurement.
{"formula": "Ba8AsP3Cl4", "space_group": "R-3m", "property": "refractive index and optical absorption", "method": {"name": "r²SCAN+rVV10 by independent particles, moved to HSE06's gap, without excitons, local fields, phonons or spin–orbit coupling", "program": "dft", "known_error": "In our tests on 54 crystals with direct gaps over 1.2 eV, it missed the refractive index measured below the gap by 3% on average, while Abbe numbers were about a quarter too high, and absorption near the edge was often only half the measured."}, "notes": ["The onsets share the error of HSE06's gap. In our tests on 150 semiconductors to which it gave 1 to 4 eV, HSE06 missed the measured gap by 0.3 eV on average, and was up to about 1 eV too narrow in ionic ones.", "The remaining notes are on the crystal's structure and ground state.", "The gap in r²SCAN+rVV10 is typically 20 to 30% too narrow, by our tests."], "values": {"refractive_index_at_long_wavelengths": 2.33, "electronic_permittivity": 5.44, "refractive_index_at_589_nm": 2.67, "birefringence_at_long_wavelengths": 0.016, "birefringence_at_589_nm": 0.003, "abbe_number": null, "onset_of_direct_absorption_at_1_per_μm_eV": 1.79, "onset_above_band_gap_eV": 0.03, "onset_of_direct_absorption_at_10_per_μm_eV": 2.49, "direct_absorption_at_589_nm_per_μm": 7.2, "efficiency_of_an_ideal_solar_cell_0.5_μm_thick_by_direct_absorption_percent": 26.7}, "structure": {"cell": {"a": 9.329, "c": 22.331}, "sites": [["Ba", "6c", 0, 0, 0.2578], ["Ba", "18h", 0.1651, 0.8349, 0.5907], ["As", "3a", 0, 0, 0], ["P", "9e", 0.5, 0, 0], ["Cl", "3b", 0, 0, 0.5], ["Cl", "9d", 0.5, 0, 0.5]], "relaxed_in": "r²SCAN+rVV10", "starting_structure": "a calculated one from the Alexandria database"}, "ground_state": {"method": "r²SCAN+rVV10", "program": "dft", "energy_above_hull_meV_per_atom": 1, "magnetic_order": "none"}, "notes_on_the_results": {"notes": ["Every transition is moved up by 0.47 eV, which makes the least direct gap 1.77 eV, as in HSE06. That is also its band gap. The calculated cell is nearly 4 copies of a smaller one, whose bands it folds together, so the least direct gap here may be an indirect gap of that smaller cell.", "The transition across r²SCAN+rVV10's least direct gap, at Γ in this cell's folded zone, is weak: its Kane energy 2|p|²/m is 0.39 eV, as a mean over polarisations (0.58 across c and 0.00 along c). Several states lie at each end, and the Kane energy is summed over those at one end. The first transition at that point whose mean Kane energy is 1 eV or more lies 0.71 eV higher.", "Some polarisation reaches 1 per μm at 1.78 eV, and at 1.90 eV all of them do, a spread of 0.12 eV. By axis, it is first reached at 1.78 eV across c and 1.90 eV along c.", "Up to 9 eV, the mean ε₂, smoothed by 0.1 eV, has 5 peaks, of which the lowest in energy and the most prominent are 4.0 at 3.0 eV, 4.5 at 4.1 eV, 5.6 at 5.7 eV and 5.5 at 6.8 eV.", "Light of 589 nm lies above the direct gap, so the index there is the real part of a complex one, which we haven't tested and which can change fast with the wavelength. The mean index doesn't rise from 656 nm to 486, where it is 2.76 and 2.70, so it has no Abbe number.", "Sunlight (AM1.5G) offers 20.6 mA/cm² above the band gap of 1.77 eV, of which a film 500 nm thick on a mirror, with no reflection at its front, absorbs 19.8. With only the radiative loss of a perfect absorber with that gap, a film's efficiency would be 26.7%."]}, "run_times": {"this_property": ["HSE06 single point with band energies (16 atoms, 3×3×3 k-mesh, bands at 3 k-points): 20 s on 16 vCPUs (AMD EPYC).", "r²SCAN+rVV10 single point with independent-particle optics (16 atoms, 3×3×3 k-mesh, 205 bands, k·p interpolation between the k-points): 2.0 min on 4 vCPUs (Intel Xeon).", "r²SCAN+rVV10 single point with independent-particle optics (16 atoms, 3×3×3 k-mesh, 1 k-point for the optics, 67 empty bands): 60 s on 4 vCPUs (Intel Xeon).", "Together these used 17 vCPU-minutes."]}}